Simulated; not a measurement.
{"formula": "Ti2CoIr2AuAl2", "space_group": "P-4m2", "property": "magnetocrystalline anisotropy and orbital moments", "method": {"name": "r²SCAN with spin–orbit coupling, in the projected form, by second variation, summed by tetrahedra", "program": "dft", "known_error": "On 20 ferromagnetic metals in our tests, given their measured structures and orders, it had the measured easy direction for 16 and the anisotropy constant within a factor of two for 10, but another order can reverse its sign. r²SCAN has no unique form for spins that can tilt. On 60 random magnets with small cells, in the DFT code but with smearing, older PAW data and coarser k-meshes, the spin–orbit part in its multicollinear form, which we trust less, differed from the projected form's by a median of 21%, and had the other sign for 6. In the projected form, second variation came within 10% of self-consistent runs for 56 of the 58 of those that had both."}, "notes": ["With so heavy an element, second variation can be a third off a self-consistent result.", "The anisotropy is for 0 K, and includes the dipolar energy. We haven't tested the orbital moments against measurements.", "An element's sites are numbered as they come in the structure.", "The remaining notes are on the crystal's structure and ground state.", "r²SCAN puts the magnetic metals Cr, Fe and Co too low in energy beside many of their compounds, so one that has been made can seem unstable, most of all where that element is among its competing phases.", "r²SCAN can give a metal moments that are too large, or that the real one lacks, and can choose the wrong order."], "caution": "The crystal's structure or ground state is in some doubt; see the notes after the results.", "structure": {"cell": {"a": 4.281, "c": 6.304}, "sites": [["Ti", "2g", 0, 0.5, 0.2354], ["Co", "1a", 0, 0, 0], ["Ir", "1b", 0.5, 0.5, 0], ["Ir", "1d", 0, 0, 0.5], ["Au", "1c", 0.5, 0.5, 0.5], ["Al", "2g", 0, 0.5, 0.7607]], "relaxed_in": "r²SCAN", "starting_structure": "a calculated one from the Open Quantum Materials Database"}, "values": {"anisotropy_constant_MJ_per_m3": 0.81, "anisotropy_energy_meV_per_magnetic_atom": 0.59, "easy_axis": "c", "direction_is_clear_of_the_k_point_error": true, "spin_magnetisation_T": 0.2, "orbital_moments_μB": {"spins along c": {"Ti": 0.015, "Co": 0.026, "Ir1": 0.015, "Ir2": 0.006}, "spins along a": {"Ti": 0.017, "Co": 0.031, "Ir1": 0.009, "Ir2": 0.017}}}, "ground_state": {"method": "r²SCAN", "program": "dft", "energy_above_hull_meV_per_atom": 89, "magnetic_order": "ferromagnetic", "kind_of_order_is_decided_in_this_method": false}, "notes_on_the_results": {"notes": ["Spin–orbit coupling is added to the collinear state by second variation. In r²SCAN the spin moments within atomic spheres are Ti 0.05, Co 1.64, Ir1 0.12, Ir2 0.13 μB.", "The easy axis is c. Spins at right angles to it, along a, cost 0.59 meV per magnetic atom more, so K = 0.81 MJ/m³, to within about 0.07 from the k-points and how they are summed.", "In meV per magnetic atom, the energy along a less that along c is made of +0.49 from spin–orbit coupling in second variation with smearing, +0.11 from removing the smearing and +0.00 from the dipolar fields between the atoms (without a sample's shape). Half the change in each element's spin–orbit energy is Ti −0.05, Co −0.09, Ir +0.64, Au −0.05, Al +0.00. That splits what two elements cause together equally between them, and would add up to the first part if second order were exact.", "Orbital moments are means over a site's atoms, projected on orthogonalised (Löwdin) atomic orbitals, in second variation, and positive where parallel to the atom's spin.", "The anisotropy field 2|K|/M would be 10.5 T and the hardness 5.17, but no field, magnetic hardness or energy product is given as a value where μ₀M is under 0.2 T.", "The dipolar part is summed over the spin density of the run without spin–orbit coupling. It leaves out each atom's field on itself, taking an atom to be all the points that lie nearest to it.", "In its projected form, r²SCAN sees the spin density only along the direction that is being tested, so a tilt of the spins away from that direction has no exchange field.", "The finest k-mesh has 11,664 points. The directions' energies are summed on it by tetrahedra, which have no smearing but converge more slowly with the k-mesh. The density, the spin and orbital moments and the elements' shares have a Gaussian smearing of 0.1 eV. The PAW data and the cutoff, of 627 eV, are the defaults of the DFT code.", "The remaining notes are on the crystal's structure and ground state.", "The magnetic order is undecided, since the lowest states are too close to rank with confidence."]}, "run_times": {"this_property": ["r²SCAN single point (8 atoms, 432 k-points, spin-polarised): 31 s on 4 vCPUs (Intel Xeon).", "NumPy and SciPy, dipolar sum over the spin density: 4 s on 4 vCPUs (Intel Xeon).", "r²SCAN single point with force-theorem magnetic anisotropy, continued from the converged state, 2 runs (8 atoms, 432 k-points, spin-polarised): 4.7 min (3,456-point k-mesh for the non-self-consistent bands) and 10 min (11,664-point k-mesh for the non-self-consistent bands) on 4 vCPUs (Intel Xeon).", "Together these used 63 vCPU-minutes."]}}